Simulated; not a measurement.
{"formula": "WO2(SeO3)", "space_group": "Cc", "property": "orbital make-up of the electronic states", "method": {"name": "r²SCAN, with Löwdin's projections of the states", "program": "our DFT code", "known_error": "In our tests on 61 crystals, our DFT code and VASP agreed within 0.05 eV on a centre and 1 point on a share nine times in ten, but another choice of orbitals often changes a share by 10 to 60% of itself, and typically moves a centre by 0.1 eV, or by 0.3 for an early metal's d and 0.7 for a metal's p."}, "notes": ["Our DFT code projects the states on free atoms' orbitals, made orthogonal by Löwdin's method, and our own script averages over energy, so counts and shares are approximate.", "A shell's centre is the mean energy of the middle 80% of its filled states, over all its element's atoms, and its marks are the means around their 10% and 90% points. Its count includes its share of the bonds, so a formally empty shell has one too.", "What a shell has below the lowest energy that is counted, as in the 2s bands of N, O and F, is left out, so its count can be short.", "Energies are from the valence-band top, and states are counted down to −12 eV. A shell may have gaps between its marks, so its centre is a mean and needn't be a level. Weight in a distant band can pull a mark far out, and the centre too.", "The shares of the highest filled and the lowest empty state are means over any states that are degenerate with them. Those within 0.3 eV can differ, since a flatter band nearby can outweigh that state.", "The rest of the states lies in shells that aren't named, such as most elements' outer s, or in no orbital, as between the atoms. Most metals' empty p shells aren't projected on, so their neighbours' counts and shares take in part of that weight.", "These states are calculated without spin–orbit coupling, which would split Se 4p and W 5d.", "The remaining notes are on the crystal's structure and ground state.", "The gap in r²SCAN is typically 20 to 30% too narrow, by our tests."], "values": {"filled_shells": {"W 5d": {"electrons_per_atom": 3.1, "centre_eV": -4.25, "lower_mark_eV": -6.5, "upper_mark_eV": -2.2}, "Se 4p": {"electrons_per_atom": 2.0, "centre_eV": -4.8, "lower_mark_eV": -6.8, "upper_mark_eV": -1.3}, "O 2p": {"electrons_per_atom": 4.8, "centre_eV": -2.65, "lower_mark_eV": -6.1, "upper_mark_eV": -0.6}}, "shares_within_0.3_eV_of_the_valence_band_top_percent": {"O 2p": 83, "Se 4p": 6, "W 5d": 1, "the rest": 9}, "shares_within_0.3_eV_of_the_conduction_band_bottom_percent": {"W 5d": 70, "O 2p": 24, "Se 4p": 3, "the rest": 3}, "shares_of_the_highest_filled_state_percent": {"O 2p": 79, "Se 4p": 7, "W 5d": 1, "the rest": 12}, "shares_of_the_lowest_empty_state_percent": {"W 5d": 74, "O 2p": 22, "Se 4p": 2, "the rest": 2}}, "structure": {"cell": {"a": 8.623, "b": 6.612, "c": 7.29, "beta": 110}, "sites": [["W", "4a", 0, 0.0064, 0], ["Se", "4a", 0.0294, 0.4428, 0.2886], ["O", "4a", 0.0097, 0.2861, 0.087], ["O", "4a", 0.2076, 0.0254, 0.577], ["O", "4a", 0.229, 0.4341, 0.4119], ["O", "4a", 0.4479, 0.2241, 0.9196], ["O", "4a", 0.4664, 0.4268, 0.2411]], "relaxed_in": "r²SCAN", "starting_structure": "a calculated one from the Alexandria database"}, "ground_state": {"method": "r²SCAN", "program": "our DFT code", "energy_above_hull_meV_per_atom": 45, "magnetic_order": "none"}, "run_times": {"this_property": ["Our DFT code, r²SCAN single point with density of states (14 atoms, 100 k-points, 968-point k-mesh for the density of states): 49 s on 16 vCPUs (AMD EPYC)."]}}